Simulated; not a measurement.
{"formula": "GdYRh2Ga", "space_group": "Imm2", "property": "magnetic ground state among collinear orders", "method": {"name": "r²SCAN", "program": "dft", "known_error": "On compounds whose moments are Gd's in our tests, it told rightly whether a magnet has a net moment or is an antiferromagnet in 74 of 88, and gave a net moment to 14 of the 68 antiferromagnets."}, "notes": ["The moments are spins alone, and a site's is that within a sphere whose radius is about 0.4 of its atom's shortest bond.", "r²SCAN can choose the wrong magnetic order in a metal."], "caution": "Some of these results are doubtful; see the notes after them.", "structure": {"cell": {"a": 4.148, "b": 5.806, "c": 8.345}, "sites": [["Gd", "2a", 0, 0, 0], ["Y", "2a", 0, 0, 0.4015], ["Rh", "4d", 0, 0.257, 0.7014], ["Ga", "2b", 0, 0.5, 0.2006]], "relaxed_in": "r²SCAN", "starting_structure": "a calculated one from the Open Quantum Materials Database"}, "values": {"magnetic_order": "antiferromagnetic", "kind_of_order_is_decided_in_this_method": false, "net_moment_μB_per_formula_unit": 0.0, "site_moments_μB": {"Gd": [7.07, -7.07]}, "list_of_orders": [{"order": "the ground state's order (spins opposed in all of the Gd–Gd pairs at 4.15 Å, half at 5.49 Å and all at 5.81 Å)", "energy_meV_per_magnetic_atom": -5.0}, {"order": "spins opposed in all of the Gd–Gd pairs at 4.15 Å, half at 5.49 Å and none at 5.81 Å", "energy_meV_per_magnetic_atom": -3.8}, {"order": "parallel spins", "energy_meV_per_magnetic_atom": 0}, {"order": "spins opposed in none of the Gd–Gd pairs at 4.15 Å, half at 5.49 Å and all at 5.81 Å", "energy_meV_per_magnetic_atom": 1.4}]}, "ground_state": {"method": "r²SCAN", "program": "dft", "energy_above_hull_meV_per_atom": 0}, "notes_on_the_results": {"notes": ["By their coarse meshes of k-points, the list's energies can be several meV off.", "The magnetic order is undecided, since the lowest states are too close to rank with confidence. One of them has a net moment of 7.2 μB per formula unit, and the values are for another. Spins are opposed in all of the Gd–Gd pairs at 4.15 Å and in half at 5.49 Å. The spins form alternating (110) layers, 3.4 Å apart.", "This is the lowest state found from five collinear starts. The list's distances and energies, per Gd, are from rougher runs with fewer k-points, on the structure relaxed from parallel spins. With the full k-points, and relaxed only where that promised a gain, this state lies 3.2 meV per Gd below parallel spins. The list leaves out further states, from +7.4 up."]}}